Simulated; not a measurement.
{"formula": "Sr6GaAl2", "space_group": "Immm", "property": "Bader charges", "method": {"name": "r²SCAN, with Bader's analysis of the density", "program": "our DFT code", "known_error": "In our tests on over 100 crystals, our DFT code's and VASP's mean charges of an element differed by 0.01 e in the median, and by about 0.3 e at most, in perchlorates, where our DFT code's match a calculation with all the electrons."}, "notes": ["Sites are numbered by element in the order of the structure's list, and are given only where an element's atoms differ by 0.05 e or more.", "A Bader charge is not an oxidation state: in a salt it's usually smaller, and in an alloy it also counts how the atoms share the space.", "Our own script averages the atoms' charges, and gives any maximum of the density on a bond between two like atoms of a non-metal or metalloid to those atoms."], "caution": "Some of these results are doubtful; see the notes after them.", "structure": {"cell": {"a": 11.056, "b": 10.932, "c": 11.435}, "sites": [["Sr", "8l", 0, 0.195, 0.2524], ["Sr", "8m", 0.29, 0, 0.3308], ["Sr", "8n", 0.2615, 0.1755, 0], ["Ga", "2a", 0, 0, 0], ["Ga", "2c", 0.5, 0.5, 0], ["Al", "4g", 0, 0.3678, 0], ["Al", "4j", 0.5, 0, 0.1132]], "relaxed_in": "r²SCAN", "starting_structure": "a calculated one from the Alexandria database"}, "values": {"mean_charges_e": null}, "ground_state": {"method": "r²SCAN", "program": "our DFT code", "energy_above_hull_meV_per_atom": 86, "magnetic_order": "ferromagnetic", "kind_of_order_is_decided_in_this_method": false}, "notes_on_the_results": {"notes": ["A run for this analysis departs from the ground state's: a moment differs by 1.13 μB. So one of the two isn't converged, or they are in different states. For that reason its figures, which follow, don't count as the crystal's values.", "Bader charges, in e, as each element's mean: Sr +1.08, Ga −2.37 and Al −1.80.", "The density has maxima away from the nuclei, whose 0.53 electrons per formula unit belong to no atom.", "Where an element's atoms differ, their charges by site are: Sr1 +0.99, Sr2 +1.11, Sr3 +1.15, Ga1 −2.20, Ga2 −2.54, Al1 −1.82 and Al2 −1.77.", "The atoms' regions have mean volumes, in Å³, of: Sr 28.0, Ga 65.6 and Al 50.0. They leave out 3% of the cell, where the density is under 0.001 electrons per bohr³ or belongs to no atom.", "The remaining notes are on the crystal's structure and ground state.", "The crystal's relaxation moved far from the starting structure.", "DFT often gives a metal weak moments that the real one lacks, so this one's may not be real."]}, "run_times": {"this_property": ["Our DFT code, r²SCAN single point with Bader charges (18 atoms, 5×5×5 k-mesh, spin-polarised): 4.0 min on 16 vCPUs (Intel Xeon)."]}}